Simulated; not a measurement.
{"material": "VPt on AlN(0001)", "family": "contacts to nitride semiconductors", "design": {"semiconductor": "AlN", "face": "(0001)", "contact": "VPt"}, "name": "VPt on AlN(0001)", "semiconductor": "AlN", "semiconductor_face": "(0001)", "contact": "VPt", "contact_structure": "relaxed from COD 1538690", "contact_space_group": "P4/mmm", "spin": "none, so any magnetic order is left out", "terminating_element": null, "segregated_element": null, "method": "Periodic cells of alternating semiconductor and contact, each with two interfaces and its own orientation of the contact, which takes the strain. The learned potential PET-MAD chose each cell's endings and arrangement. Our DFT code then relaxed all but the semiconductor's middle in r²SCAN (PAW, 480 eV). A barrier joins r²SCAN's Fermi level to the bulk's HSE06 band edges through the electrostatic potential in that middle, with spin–orbit coupling in the valence edge. It is the named face's, and the interface energy is the mean of that face's and the opposite one's. The interface energy is against the bulk semiconductor and the strained contact, whose strain energy is the learned potential's, at the chemical potentials given, which are in the middle of any range that is left free, and against the pure element for any added atoms. That with no reservoir has each cell at the potentials that favour it least, of those that the two crystals allow. A relaxation has settled once its forces are under 0.12 eV/Å and the next step promises under 0.03 eV, or once they are under 0.35 eV/Å and two steps have gained under 0.03 eV.", "check_against_measurements": {"summary": "This method failed its comparison with measurements on such contacts. Against published electron barriers of 13 contacts on GaN and AlN, it was 1.16 eV off (root mean square), though studies of n-type and p-type layers differ by more than that among themselves. Within one study, the difference between two contacts was 1.00 eV off, which is worse than the 0.42 eV of predicting none. AlGaN₂, BN, most compounds and interface energies are unchecked. That comparison came before the search was made to favour stoichiometric faces, and a rerun of most of its cases was still worse than predicting none. The calculated gaps of GaN and AlN are 3.15 and 5.61 eV, against a measured 3.43 (Liu et al., MRS Proceedings) and 6.02 (Physical Review B 82, 075208, 2010). So these values are this method's, and aren't known to be a real contact's.", "properties": {}}, "notes": ["on this polar face the barrier is rough, as the potential's slope in the semiconductor's middle is followed in a straight line to the face", "every interface is clean and at 0 K; the search lets the outer 3 to 4 Å of each crystal mix, which for a reactive metal can take up most or all of the contact, as that may be only 11 Å thick", "the search is short and can miss the lowest arrangement, and the barriers have no image lowering or band bending", "the k-mesh is shifted to leave out the zone's centre, so states at a band's very edge aren't sampled; a negative barrier means that the Fermi level lies in the band, and its size is rough", "VASP supplied the band edges' small steps from the k-mesh to the true extrema, and the spin–orbit shift", "in choosing the cells, any more or less N than a stoichiometric face has was priced at whichever end of the semiconductor's range of chemical potentials favours it least", "the search could add or remove outer atoms, so the element that meets the contact needn't be the one that usually ends this face"], "electron_barrier_eV": 3.21, "hole_barrier_eV": 2.4, "hse06_band_gap_eV": 5.61, "interface_energy_J_per_m2": 2.08, "interface_energy_with_no_reservoir_J_per_m2": 2.22, "values_are": "means over the cells", "cells_without_a_result": 0, "barrier_standard_error_eV": 0.14, "barrier_standard_error_is": "from the 0.27 eV by which such a contact's cells usually scatter", "chemical_potentials_against_the_elements_eV": {"Al": -1.63, "N": -1.63, "V": -0.62, "Pt": -0.62}, "cells": [{"contact_face": "(001)", "contact_strains_percent": [1.2, 0.2], "area_angstrom2": 58.5, "formula": "Al63N63Pt32V31", "electron_barrier_eV": 3.08, "hole_barrier_eV": 2.53, "interface_energy_J_per_m2": 1.98, "rough_electron_barrier_at_the_opposite_face_eV": 1.96, "k_mesh": [6, 4, 1], "largest_force_eV_per_angstrom": 0.046, "relaxation_settled": true, "thickest_mixed_layer_angstrom": 0.0, "contact_atoms": 63, "contact_atoms_over_3.6_angstrom_from_the_semiconductors": 48, "structure_from_the_learned_potential": {"lattice_angstrom": [[0.0, 5.38, 0.0], [-10.871, -2.69, 0.0], [3.548, 1.854, 38.167]], "species": ["Pt", "Pt", "Pt", "Pt", "Pt", "Pt", "Pt", "Pt", "V", "V", "V", "V", "V", "V", "V", "N", "N", "N", "N", "N", "N", "N", "Al", "Al", "Al", "Al", "Al", "Al", "Al", "N", "N", "N", "N", "N", "N", "N", "Al", "Al", "Al", "Al", "Al", "Al", "Al", "N", "N", "N", "N", "N", "N", "N", "Al", "Al", "Al", "Al", "Al", "Al", "Al", "N", "N", "N", "N", "N", "N", "N", "Al", "Al", "Al", "Al", "Al", "Al", "Al", "N", "N", "N", "N", "N", "N", "N", "Al", "Al", "Al", "Al", "Al", "Al", "Al", "N", "N", "N", "N", "N", "N", "N", "Al", "Al", "Al", "Al", "Al", "Al", "Al", "N", "N", "N", "N", "N", "N", "N", "Al", "Al", "Al", "Al", "Al", "Al", "Al", "N", "N", "N", "N", "N", "N", "N", "Al", "Al", "Al", "Al", "Al", "Al", "Al", "N", "N", "N", "N", "N", "N", "N", "Al", "Al", "Al", "Al", "Al", "Al", "Al", "Pt", "Pt", "Pt", "Pt", "Pt", "Pt", "Pt", "Pt", "V", "V", "V", "V", "V", "V", "V", "V", "Pt", "Pt", "Pt", "Pt", "Pt", "Pt", "Pt", "Pt", "V", "V", "V", "V", "V", "V", "V", "V", "Pt", "Pt", "Pt", "Pt", "Pt", "Pt", "Pt", "Pt", "V", "V", "V", "V", "V", "V", "V", "V"], "cartesian_positions_angstrom": [[-3.755, 4.069, -14.286], [-9.175, 1.372, -14.267], [-1.03, 4.077, -14.048], [-6.495, 1.374, -14.024], [-9.184, -1.303, -14.015], [-6.493, -1.34, -14.004], [-1.034, 1.381, -13.976], [-3.764, 1.38, -13.948], [-8.056, 2.556, -12.25], [-10.532, 2.593, -12.17], [-5.388, -0.043, -12.169], [-2.198, 2.834, -12.145], [-10.011, 0.288, -12.14], [-4.679, 2.995, -12.086], [-2.952, -0.234, -12.037], [-6.155, 0.004, -10.338], [-7.753, 2.685, -10.332], [-9.369, -0.008, -10.304], [-1.583, 2.678, -10.278], [-10.874, -2.681, -10.252], [-4.665, 2.682, -10.182], [-3.064, 0.0, -10.137], [-7.758, -0.881, -9.768], [-9.313, 1.792, -9.704], [-6.223, 1.778, -9.672], [-1.515, 4.458, -9.628], [-0.03, 1.778, -9.642], [-4.642, -0.901, -9.618], [-3.116, 1.787, -9.602], [-7.763, -0.89, -7.859], [-9.311, 1.794, -7.813], [-6.223, 1.788, -7.796], [-0.008, 1.791, -7.777], [-1.539, 4.471, -7.757], [-4.664, -0.896, -7.751], [-3.105, 1.794, -7.741], [-7.769, 2.702, -7.191], [-9.31, 0.0, -7.191], [-6.226, -0.002, -7.171], [-10.858, 2.684, -7.161], [-4.671, 2.685, -7.153], [-3.101, -0.008, -7.148], [-1.551, 2.686, -7.134], [-9.314, 0.0, -5.3], [-6.22, -0.001, -5.287], [-7.766, 2.695, -5.301], [-3.105, -0.004, -5.271], [-4.665, 2.686, -5.275], [0.006, -0.002, -5.28], [-1.55, 2.687, -5.264], [0.006, 1.792, -4.669], [-7.768, -0.897, -4.67], [-9.313, 1.792, -4.674], [-4.663, -0.897, -4.669], [-6.218, 1.793, -4.671], [-1.55, 4.483, -4.664], [-3.109, 1.791, -4.664], [0.0, 1.793, -2.781], [-7.765, -0.897, -2.781], [-9.318, 1.793, -2.781], [-4.659, -0.897, -2.781], [-6.212, 1.793, -2.781], [-1.553, 4.483, -2.781], [-3.106, 1.793, -2.781], [-9.318, 0.0, -2.193], [-6.212, 0.0, -2.193], [-7.765, 2.69, -2.193], [-3.106, 0.0, -2.193], [-4.659, 2.69, -2.193], [0.0, 0.0, -2.193], [-1.553, 2.69, -2.193], [-9.318, 0.0, -0.294], [-6.212, 0.0, -0.294], [-7.765, 2.69, -0.294], [-3.106, 0.0, -0.294], [-4.659, 2.69, -0.294], [0.0, 0.0, -0.294], [-1.553, 2.69, -0.294], [0.0, 1.793, 0.294], [-7.765, -0.897, 0.294], [-9.318, 1.793, 0.294], [-4.659, -0.897, 0.294], [-6.212, 1.793, 0.294], [-1.553, 4.483, 0.294], [-3.106, 1.793, 0.294], [0.0, 1.793, 2.193], [-7.765, -0.897, 2.193], [-9.318, 1.793, 2.193], [-4.659, -0.897, 2.193], [-6.212, 1.793, 2.193], [-1.553, 4.483, 2.193], [-3.106, 1.793, 2.193], [-9.318, 0.0, 2.781], [-6.212, 0.0, 2.781], [-7.765, 2.69, 2.781], [-3.106, 0.0, 2.781], [-4.659, 2.69, 2.781], [0.0, 0.0, 2.781], [-1.553, 2.69, 2.781], [-9.317, 0.0, 4.688], [-6.212, 0.0, 4.686], [-7.765, 2.69, 4.686], [-3.106, 0.0, 4.684], [-4.659, 2.69, 4.688], [-0.0, 0.0, 4.685], [-1.553, 2.69, 4.689], [0.0, 1.792, 5.267], [-7.763, -0.897, 5.266], [-9.32, 1.795, 5.265], [-4.658, -0.895, 5.266], [-6.213, 1.793, 5.267], [-1.554, 4.486, 5.265], [-3.106, 1.791, 5.267], [-1.553, 4.489, 7.175], [-4.655, -0.893, 7.176], [-9.321, 1.797, 7.176], [-10.869, -0.899, 7.179], [-3.106, 1.79, 7.18], [-6.215, 1.792, 7.178], [-7.761, -0.897, 7.178], [-1.553, 2.696, 7.736], [-9.315, 0.005, 7.74], [-4.661, 2.694, 7.739], [-7.769, 2.689, 7.748], [-6.208, -0.001, 7.75], [-0.003, 5.377, 7.758], [-3.103, -0.002, 7.759], [-1.553, 2.696, 9.648], [-4.661, 2.693, 9.655], [-9.316, 0.003, 9.657], [-7.769, 2.684, 9.675], [-6.209, -0.005, 9.679], [-0.003, 5.373, 9.695], [-3.104, -0.006, 9.698], [-3.106, 1.817, 10.255], [-0.001, 1.817, 10.254], [-6.212, 1.803, 10.282], [-7.767, -0.889, 10.284], [-9.322, 1.785, 10.334], [-4.656, -0.906, 10.337], [-1.554, 4.465, 10.363], [-2.918, 0.578, 12.566], [-2.927, 3.271, 12.587], [-0.2, 3.271, 12.584], [-0.205, 0.578, 12.563], [-5.632, 0.578, 12.576], [-8.362, 3.268, 12.578], [-5.647, 3.268, 12.592], [-8.349, 0.578, 12.59], [-1.559, 1.886, 14.4], [-4.296, 1.887, 14.414], [-9.7, -0.803, 14.413], [-7.02, 1.891, 14.434], [-6.974, -0.799, 14.435], [-4.266, -0.794, 14.444], [-9.732, 1.896, 14.441], [-1.561, 4.588, 14.443], [-8.357, 3.238, 16.362], [-0.202, 0.549, 16.359], [-2.918, 0.549, 16.358], [-5.637, 0.548, 16.362], [-8.356, 0.547, 16.354], [-0.202, 3.236, 16.354], [-2.919, 3.236, 16.352], [-5.638, 3.237, 16.36], [-9.722, -0.798, 18.296], [-1.556, 1.892, 18.29], [-4.276, 1.89, 18.289], [-7.008, 1.89, 18.289], [-9.721, 1.889, 18.292], [-1.556, 4.577, 18.29], [-4.275, -0.799, 18.286], [-7.004, -0.798, 18.29], [-8.358, 3.238, 20.232], [-0.204, 0.544, 20.232], [-2.917, 0.544, 20.219], [-5.64, 0.548, 20.223], [-8.358, 0.547, 20.225], [-0.205, 3.234, 20.243], [-2.922, 3.234, 20.222], [-5.641, 3.238, 20.21], [-9.675, -0.773, 22.179], [-1.577, 1.898, 22.158], [-4.25, 1.868, 22.161], [-7.048, 1.872, 22.158], [-9.708, 1.863, 22.164], [-1.615, 4.552, 22.182], [-4.27, -0.786, 22.119], [-6.988, -0.771, 22.16]]}, "structure_relaxed_in_r2scan": {"lattice_angstrom": [[0.0, 5.38, 0.0], [-10.871, -2.69, 0.0], [3.587, 1.807, 38.142]], "species": ["Pt", "Pt", "Pt", "Pt", "Pt", "Pt", "Pt", "Pt", "V", "V", "V", "V", "V", "V", "V", "N", "N", "N", "N", "N", "N", "N", "Al", "Al", "Al", "Al", "Al", "Al", "Al", "N", "N", "N", "N", "N", "N", "N", "Al", "Al", "Al", "Al", "Al", "Al", "Al", "N", "N", "N", "N", "N", "N", "N", "Al", "Al", "Al", "Al", "Al", "Al", "Al", "N", "N", "N", "N", "N", "N", "N", "Al", "Al", "Al", "Al", "Al", "Al", "Al", "N", "N", "N", "N", "N", "N", "N", "Al", "Al", "Al", "Al", "Al", "Al", "Al", "N", "N", "N", "N", "N", "N", "N", "Al", "Al", "Al", "Al", "Al", "Al", "Al", "N", "N", "N", "N", "N", "N", "N", "Al", "Al", "Al", "Al", "Al", "Al", "Al", "N", "N", "N", "N", "N", "N", "N", "Al", "Al", "Al", "Al", "Al", "Al", "Al", "N", "N", "N", "N", "N", "N", "N", "Al", "Al", "Al", "Al", "Al", "Al", "Al", "Pt", "Pt", "Pt", "Pt", "Pt", "Pt", "Pt", "Pt", "V", "V", "V", "V", "V", "V", "V", "V", "Pt", "Pt", "Pt", "Pt", "Pt", "Pt", "Pt", "Pt", "V", "V", "V", "V", "V", "V", "V", "V", "Pt", "Pt", "Pt", "Pt", "Pt", "Pt", "Pt", "Pt", "V", "V", "V", "V", "V", "V", "V", "V"], "cartesian_positions_angstrom": [[-3.773, 4.058, -14.216], [-9.214, 1.376, -14.344], [-1.047, 4.062, -14.069], [-6.536, 1.365, -14.022], [-9.217, -1.314, -13.946], [-6.517, -1.347, -14.021], [-1.081, 1.367, -14.022], [-3.8, 1.37, -13.97], [-8.116, 2.422, -12.199], [-10.631, 2.574, -12.147], [-5.418, -0.078, -12.178], [-2.162, 2.889, -12.109], [-9.684, 0.409, -12.079], [-4.676, 2.941, -12.059], [-2.95, -0.197, -12.005], [-6.148, -0.007, -10.327], [-7.762, 2.68, -10.303], [-9.344, 0.009, -10.231], [-1.606, 2.692, -10.243], [-10.874, -2.667, -10.218], [-4.684, 2.675, -10.161], [-3.063, 0.014, -10.111], [-7.739, -0.887, -9.762], [-9.315, 1.818, -9.669], [-6.233, 1.764, -9.686], [-1.519, 4.473, -9.627], [-0.04, 1.801, -9.666], [-4.631, -0.902, -9.63], [-3.128, 1.797, -9.599], [-7.755, -0.896, -7.829], [-9.313, 1.802, -7.772], [-6.224, 1.783, -7.784], [-0.007, 1.799, -7.769], [-1.538, 4.478, -7.736], [-4.662, -0.897, -7.739], [-3.106, 1.798, -7.719], [-7.763, 2.7, -7.188], [-9.307, 0.001, -7.2], [-6.221, -0.004, -7.175], [-10.861, 2.695, -7.163], [-4.673, 2.686, -7.162], [-3.102, -0.005, -7.156], [-1.549, 2.69, -7.143], [-9.313, 0.0, -5.292], [-6.218, 0.001, -5.278], [-7.763, 2.696, -5.286], [-3.105, -0.003, -5.263], [-4.666, 2.687, -5.268], [0.006, 0.003, -5.27], [-1.549, 2.689, -5.257], [0.007, 1.795, -4.676], [-7.766, -0.895, -4.678], [-9.313, 1.793, -4.684], [-4.662, -0.897, -4.678], [-6.217, 1.793, -4.677], [-1.55, 4.485, -4.673], [-3.108, 1.792, -4.675], [0.0, 1.793, -2.781], [-7.765, -0.897, -2.781], [-9.318, 1.793, -2.781], [-4.659, -0.897, -2.781], [-6.212, 1.793, -2.781], [-1.553, 4.483, -2.781], [-3.106, 1.793, -2.781], [-9.318, 0.0, -2.193], [-6.212, 0.0, -2.193], [-7.765, 2.69, -2.193], [-3.106, 0.0, -2.193], [-4.659, 2.69, -2.193], [0.0, 0.0, -2.193], [-1.553, 2.69, -2.193], [-9.318, 0.0, -0.294], [-6.212, 0.0, -0.294], [-7.765, 2.69, -0.294], [-3.106, 0.0, -0.294], [-4.659, 2.69, -0.294], [0.0, 0.0, -0.294], [-1.553, 2.69, -0.294], [0.0, 1.793, 0.294], [-7.765, -0.897, 0.294], [-9.318, 1.793, 0.294], [-4.659, -0.897, 0.294], [-6.212, 1.793, 0.294], [-1.553, 4.483, 0.294], [-3.106, 1.793, 0.294], [0.0, 1.793, 2.193], [-7.765, -0.897, 2.193], [-9.318, 1.793, 2.193], [-4.659, -0.897, 2.193], [-6.212, 1.793, 2.193], [-1.553, 4.483, 2.193], [-3.106, 1.793, 2.193], [-9.318, 0.0, 2.781], [-6.212, 0.0, 2.781], [-7.765, 2.69, 2.781], [-3.106, 0.0, 2.781], [-4.659, 2.69, 2.781], [0.0, 0.0, 2.781], [-1.553, 2.69, 2.781], [-9.317, 0.005, 4.68], [-6.211, 0.004, 4.676], [-7.766, 2.694, 4.676], [-3.106, 0.003, 4.674], [-4.66, 2.695, 4.679], [-0.0, 0.003, 4.674], [-1.553, 2.695, 4.68], [0.001, 1.794, 5.271], [-7.762, -0.893, 5.274], [-9.319, 1.801, 5.274], [-4.658, -0.889, 5.274], [-6.214, 1.797, 5.274], [-1.553, 4.492, 5.274], [-3.107, 1.794, 5.271], [-1.553, 4.497, 7.172], [-4.655, -0.884, 7.172], [-9.322, 1.805, 7.172], [-10.868, -0.897, 7.166], [-3.107, 1.793, 7.166], [-6.217, 1.799, 7.169], [-7.759, -0.89, 7.17], [-1.553, 2.699, 7.742], [-9.315, 0.009, 7.752], [-4.661, 2.699, 7.75], [-7.768, 2.698, 7.773], [-6.209, 0.008, 7.775], [-0.002, 5.385, 7.784], [-3.105, 0.006, 7.785], [-1.553, 2.691, 9.62], [-4.654, 2.692, 9.632], [-9.322, 0.002, 9.636], [-7.762, 2.692, 9.677], [-6.215, 0.003, 9.68], [0.0, 5.375, 9.707], [-3.108, -0.003, 9.708], [-3.101, 1.835, 10.27], [-0.006, 1.832, 10.27], [-6.196, 1.816, 10.306], [-7.779, -0.877, 10.307], [-9.307, 1.774, 10.339], [-4.67, -0.918, 10.343], [-1.555, 4.446, 10.354], [-2.92, 0.503, 12.551], [-2.926, 3.203, 12.593], [-0.202, 3.206, 12.59], [-0.207, 0.507, 12.55], [-5.631, 0.507, 12.584], [-8.368, 3.2, 12.586], [-5.651, 3.2, 12.609], [-8.349, 0.512, 12.607], [-1.562, 1.814, 14.369], [-4.292, 1.822, 14.387], [-9.707, -0.867, 14.39], [-7.017, 1.828, 14.426], [-6.983, -0.858, 14.43], [-4.267, -0.856, 14.439], [-9.733, 1.836, 14.437], [-1.565, 4.531, 14.436], [-8.359, 3.181, 16.338], [-0.206, 0.492, 16.341], [-2.92, 0.491, 16.337], [-5.638, 0.491, 16.337], [-8.361, 0.49, 16.352], [-0.208, 3.178, 16.339], [-2.922, 3.177, 16.346], [-5.637, 3.178, 16.351], [-9.73, -0.859, 18.282], [-1.559, 1.834, 18.277], [-4.276, 1.83, 18.276], [-7.0, 1.839, 18.274], [-9.723, 1.844, 18.28], [-1.558, 4.526, 18.283], [-4.28, -0.848, 18.279], [-7.0, -0.856, 18.281], [-8.359, 3.188, 20.228], [-0.205, 0.493, 20.214], [-2.911, 0.492, 20.216], [-5.64, 0.496, 20.211], [-8.365, 0.498, 20.196], [-0.21, 3.182, 20.232], [-2.922, 3.181, 20.221], [-5.639, 3.184, 20.197], [-9.68, -0.83, 22.171], [-1.55, 1.849, 22.166], [-4.257, 1.785, 22.154], [-7.042, 1.797, 22.136], [-9.737, 1.811, 22.137], [-1.6, 4.508, 22.179], [-4.266, -0.815, 22.104], [-6.999, -0.786, 22.128]]}}, {"contact_face": "(101)", "contact_strains_percent": [0.2, -1.3], "area_angstrom2": 25.1, "formula": "Al27N27Pt13V11", "electron_barrier_eV": 3.2, "hole_barrier_eV": 2.41, "interface_energy_J_per_m2": 2.07, "rough_electron_barrier_at_the_opposite_face_eV": 2.21, "k_mesh": [6, 6, 1], "largest_force_eV_per_angstrom": 0.055, "relaxation_settled": true, "thickest_mixed_layer_angstrom": 0.0, "contact_atoms": 24, "contact_atoms_over_3.6_angstrom_from_the_semiconductors": 16, "structure_from_the_learned_potential": {"lattice_angstrom": [[0.0, 5.38, 0.0], [-4.659, -2.69, 0.0], [-1.198, -0.673, 36.189]], "species": ["V", "V", "Pt", "Pt", "Pt", "Pt", "V", "V", "N", "N", "N", "Al", "Al", "Al", "N", "N", "N", "Al", "Al", "Al", "N", "N", "N", "Al", "Al", "Al", "N", "N", "N", "Al", "Al", "Al", "N", "N", "N", "Al", "Al", "Al", "N", "N", "N", "Al", "Al", "Al", "N", "N", "N", "Al", "Al", "Al", "N", "N", "N", "Al", "Al", "Al", "N", "N", "N", "Al", "Al", "Al", "Pt", "Pt", "Pt", "V", "V", "Pt", "V", "Pt", "V", "V", "Pt", "Pt", "V", "V", "Pt", "Pt"], "cartesian_positions_angstrom": [[-3.614, -2.075, -14.672], [-3.604, 0.75, -14.657], [-1.277, 1.969, -14.446], [-1.392, -0.694, -14.417], [-3.696, -0.657, -12.557], [-4.097, 2.043, -12.463], [-1.64, 3.093, -12.244], [-1.586, 0.785, -11.824], [-1.552, 2.638, -10.312], [-0.097, 0.014, -10.259], [-3.015, 0.016, -10.23], [-3.169, 1.813, -9.698], [-4.598, -0.876, -9.7], [-1.554, 4.435, -9.591], [-4.654, -0.891, -7.805], [-3.113, 1.804, -7.802], [-1.55, 4.462, -7.742], [-3.11, 0.007, -7.172], [-4.655, -2.683, -7.166], [-1.552, 2.672, -7.157], [-3.108, 0.002, -5.287], [0.002, 0.003, -5.283], [-1.553, 2.682, -5.277], [0.002, 1.793, -4.667], [-1.554, 4.482, -4.676], [-3.108, 1.792, -4.668], [0.0, 1.793, -2.781], [-1.553, 4.483, -2.781], [-3.106, 1.793, -2.781], [-3.106, 0.0, -2.193], [0.0, 0.0, -2.193], [-1.553, 2.69, -2.193], [-3.106, 0.0, -0.294], [0.0, 0.0, -0.294], [-1.553, 2.69, -0.294], [0.0, 1.793, 0.294], [-1.553, 4.483, 0.294], [-3.106, 1.793, 0.294], [0.0, 1.793, 2.193], [-1.553, 4.483, 2.193], [-3.106, 1.793, 2.193], [-3.106, 0.0, 2.781], [0.0, 0.0, 2.781], [-1.553, 2.69, 2.781], [-3.105, 0.0, 4.69], [-0.001, 0.001, 4.691], [-1.552, 2.69, 4.68], [-0.004, 1.797, 5.268], [-1.553, 4.478, 5.268], [-3.101, 1.796, 5.266], [-3.093, 1.799, 7.174], [-0.011, 1.803, 7.18], [-1.552, 4.474, 7.178], [-4.655, 2.691, 7.729], [-3.105, 0.002, 7.734], [-1.556, 2.694, 7.783], [-4.646, 2.692, 9.619], [-3.106, -0.001, 9.632], [-1.561, 2.693, 9.766], [-4.635, -0.916, 10.267], [-1.53, -0.848, 10.283], [-3.142, 1.767, 10.293], [-1.786, 0.014, 12.623], [-4.115, 1.35, 12.68], [-4.103, -1.332, 12.712], [-1.72, 2.705, 12.905], [-0.266, -0.022, 14.888], [-2.542, 1.342, 15.019], [-0.231, 2.674, 14.928], [-2.535, -1.366, 15.028], [-1.875, -0.009, 17.235], [-1.885, 2.674, 17.225], [-4.204, 1.33, 17.162], [-4.206, -1.36, 17.16], [-3.328, -0.013, 19.4], [-3.323, 2.665, 19.419], [-1.03, 4.021, 19.421], [-1.005, 1.33, 19.427]]}, "structure_relaxed_in_r2scan": {"lattice_angstrom": [[0.0, 5.38, 0.0], [-4.659, -2.69, 0.0], [-1.24, -0.717, 36.226]], "species": ["V", "V", "Pt", "Pt", "Pt", "Pt", "V", "V", "N", "N", "N", "Al", "Al", "Al", "N", "N", "N", "Al", "Al", "Al", "N", "N", "N", "Al", "Al", "Al", "N", "N", "N", "Al", "Al", "Al", "N", "N", "N", "Al", "Al", "Al", "N", "N", "N", "Al", "Al", "Al", "N", "N", "N", "Al", "Al", "Al", "N", "N", "N", "Al", "Al", "Al", "N", "N", "N", "Al", "Al", "Al", "Pt", "Pt", "Pt", "V", "V", "Pt", "V", "Pt", "V", "V", "Pt", "Pt", "V", "V", "Pt", "Pt"], "cartesian_positions_angstrom": [[-3.594, -2.04, -14.65], [-3.561, 0.829, -14.639], [-1.268, 2.021, -14.466], [-1.356, -0.644, -14.414], [-3.7, -0.588, -12.546], [-4.108, 2.105, -12.45], [-1.602, 3.116, -12.257], [-1.606, 0.812, -11.837], [-1.554, 2.646, -10.304], [-0.083, 0.011, -10.22], [-3.025, 0.018, -10.191], [-3.164, 1.813, -9.686], [-4.602, -0.877, -9.701], [-1.553, 4.44, -9.595], [-4.66, -0.891, -7.786], [-3.109, 1.805, -7.776], [-1.551, 4.46, -7.725], [-3.111, 0.005, -7.181], [-4.656, -2.683, -7.172], [-1.552, 2.673, -7.156], [-3.108, 0.001, -5.279], [0.0, 0.002, -5.275], [-1.553, 2.681, -5.266], [0.002, 1.792, -4.674], [-1.554, 4.482, -4.683], [-3.108, 1.791, -4.676], [0.0, 1.793, -2.781], [-1.553, 4.483, -2.781], [-3.106, 1.793, -2.781], [-3.106, 0.0, -2.193], [0.0, 0.0, -2.193], [-1.553, 2.69, -2.193], [-3.106, 0.0, -0.294], [0.0, 0.0, -0.294], [-1.553, 2.69, -0.294], [0.0, 1.793, 0.294], [-1.553, 4.483, 0.294], [-3.106, 1.793, 0.294], [0.0, 1.793, 2.193], [-1.553, 4.483, 2.193], [-3.106, 1.793, 2.193], [-3.106, 0.0, 2.781], [0.0, 0.0, 2.781], [-1.553, 2.69, 2.781], [-3.109, 0.001, 4.682], [-0.003, 0.0, 4.682], [-1.556, 2.691, 4.67], [-0.009, 1.797, 5.273], [-1.556, 4.478, 5.274], [-3.103, 1.798, 5.272], [-3.099, 1.801, 7.169], [-0.018, 1.801, 7.17], [-1.556, 4.472, 7.172], [-4.66, 2.692, 7.748], [-3.112, 0.001, 7.742], [-1.56, 2.692, 7.806], [-4.655, 2.693, 9.626], [-3.116, -0.001, 9.617], [-1.563, 2.695, 9.766], [-4.634, -0.914, 10.288], [-1.551, -0.842, 10.286], [-3.147, 1.764, 10.302], [-1.706, -0.011, 12.649], [-4.013, 1.342, 12.714], [-4.027, -1.338, 12.732], [-1.606, 2.701, 12.983], [-0.222, -0.039, 14.855], [-2.494, 1.329, 15.102], [-0.183, 2.653, 14.966], [-2.491, -1.376, 15.107], [-1.857, -0.008, 17.302], [-1.864, 2.669, 17.264], [-4.193, 1.327, 17.224], [-4.18, -1.362, 17.227], [-3.321, -0.026, 19.424], [-3.319, 2.658, 19.483], [-1.022, 4.02, 19.472], [-1.0, 1.328, 19.472]]}}, {"contact_face": "(001)", "contact_strains_percent": [3.9, -4.4], "area_angstrom2": 50.1, "formula": "Al54N54Pt28V27", "electron_barrier_eV": 3.06, "hole_barrier_eV": 2.55, "interface_energy_J_per_m2": 1.87, "rough_electron_barrier_at_the_opposite_face_eV": 2.12, "k_mesh": [4, 4, 1], "largest_force_eV_per_angstrom": 0.028, "relaxation_settled": true, "thickest_mixed_layer_angstrom": 0.0, "contact_atoms": 55, "contact_atoms_over_3.6_angstrom_from_the_semiconductors": 42, "structure_from_the_learned_potential": {"lattice_angstrom": [[-6.212, 0.0, 0.0], [1.553, -8.069, 0.0], [1.151, -0.425, 38.373]], "species": ["Pt", "Pt", "Pt", "Pt", "Pt", "Pt", "Pt", "V", "V", "V", "V", "V", "V", "N", "N", "N", "N", "N", "N", "Al", "Al", "Al", "Al", "Al", "Al", "N", "N", "N", "N", "N", "N", "Al", "Al", "Al", "Al", "Al", "Al", "N", "N", "N", "N", "N", "N", "Al", "Al", "Al", "Al", "Al", "Al", "N", "N", "N", "N", "N", "N", "Al", "Al", "Al", "Al", "Al", "Al", "N", "N", "N", "N", "N", "N", "Al", "Al", "Al", "Al", "Al", "Al", "N", "N", "N", "N", "N", "N", "Al", "Al", "Al", "Al", "Al", "Al", "N", "N", "N", "N", "N", "N", "Al", "Al", "Al", "Al", "Al", "Al", "N", "N", "N", "N", "N", "N", "Al", "Al", "Al", "Al", "Al", "Al", "N", "N", "N", "N", "N", "N", "Al", "Al", "Al", "Al", "Al", "Al", "Pt", "Pt", "Pt", "Pt", "Pt", "Pt", "Pt", "V", "V", "V", "V", "V", "V", "V", "Pt", "Pt", "Pt", "Pt", "Pt", "Pt", "Pt", "V", "V", "V", "V", "V", "V", "V", "Pt", "Pt", "Pt", "Pt", "Pt", "Pt", "Pt", "V", "V", "V", "V", "V", "V", "V"], "cartesian_positions_angstrom": [[-4.663, -5.402, -14.294], [-3.566, -1.93, -14.174], [-1.11, -0.809, -14.169], [-2.24, -4.259, -14.094], [-0.876, -6.542, -14.069], [0.181, -3.107, -14.019], [-3.306, -7.698, -14.0], [-2.886, -0.226, -12.228], [-1.796, -2.526, -12.209], [1.145, -7.481, -12.142], [-4.305, -3.298, -12.143], [0.217, -5.293, -12.044], [-3.317, -5.469, -12.039], [1.538, -8.038, -10.304], [-3.123, -0.013, -10.305], [-4.64, -2.724, -10.308], [-1.531, -2.683, -10.28], [-0.028, -5.363, -10.154], [-3.073, -5.408, -10.149], [-4.68, -0.912, -9.73], [-1.553, -0.893, -9.699], [-3.07, -3.592, -9.656], [0.007, -3.561, -9.646], [-4.663, -6.268, -9.628], [-1.543, -6.318, -9.619], [-4.668, -0.902, -7.83], [-1.555, -0.896, -7.808], [-3.099, -3.582, -7.779], [0.002, -3.576, -7.773], [-4.661, -6.279, -7.758], [-1.551, -6.293, -7.755], [-0.001, -0.007, -7.174], [-3.113, -0.017, -7.17], [-4.655, -2.684, -7.17], [-1.552, -2.682, -7.163], [-3.104, -5.381, -7.16], [-0.002, -5.378, -7.157], [-3.106, -5.379, -5.278], [-4.658, -2.688, -5.286], [-0.001, -5.378, -5.276], [-1.553, -2.688, -5.282], [-3.109, -0.008, -5.286], [0.0, -0.006, -5.288], [-4.659, -6.278, -4.673], [0.001, -3.585, -4.671], [-1.554, -6.28, -4.673], [-3.106, -3.586, -4.671], [-4.66, -0.899, -4.669], [-1.554, -0.897, -4.67], [-4.659, -6.276, -2.781], [0.0, -3.586, -2.781], [-1.553, -6.276, -2.781], [-3.106, -3.586, -2.781], [-4.659, -0.897, -2.781], [-1.553, -0.897, -2.781], [-3.106, -5.38, -2.193], [-4.659, -2.69, -2.193], [0.0, -5.38, -2.193], [-1.553, -2.69, -2.193], [-3.106, 0.0, -2.193], [0.0, 0.0, -2.193], [-3.106, -5.38, -0.294], [-4.659, -2.69, -0.294], [0.0, -5.38, -0.294], [-1.553, -2.69, -0.294], [-3.106, 0.0, -0.294], [0.0, 0.0, -0.294], [-4.659, -6.276, 0.294], [0.0, -3.586, 0.294], [-1.553, -6.276, 0.294], [-3.106, -3.586, 0.294], [-4.659, -0.897, 0.294], [-1.553, -0.897, 0.294], [-4.659, -6.276, 2.193], [0.0, -3.586, 2.193], [-1.553, -6.276, 2.193], [-3.106, -3.586, 2.193], [-4.659, -0.897, 2.193], [-1.553, -0.897, 2.193], [-3.106, -5.38, 2.781], [-4.659, -2.69, 2.781], [0.0, -5.38, 2.781], [-1.553, -2.69, 2.781], [-3.106, 0.0, 2.781], [0.0, 0.0, 2.781], [-3.106, -5.379, 4.684], [-4.658, -2.69, 4.687], [-0.0, -5.379, 4.687], [-1.554, -2.689, 4.685], [-3.107, 0.001, 4.683], [0.0, 0.0, 4.688], [-4.658, -6.274, 5.266], [-0.001, -3.584, 5.264], [-1.555, -6.277, 5.265], [-3.105, -3.588, 5.267], [-4.657, -0.896, 5.267], [-1.556, -0.896, 5.264], [-1.558, -0.894, 7.173], [-0.002, -3.581, 7.175], [-1.555, -6.278, 7.176], [-4.656, -6.271, 7.179], [-4.654, -0.896, 7.18], [-3.103, -3.589, 7.18], [-0.004, -0.001, 7.733], [-0.005, -5.377, 7.738], [-4.657, -2.692, 7.741], [-1.554, -2.683, 7.75], [-3.101, -5.38, 7.758], [-1.55, -8.065, 7.759], [-0.004, -0.001, 9.648], [-0.005, -5.376, 9.653], [-4.657, -2.692, 9.667], [-1.554, -2.681, 9.676], [-1.548, -8.064, 9.697], [-3.098, -5.381, 9.698], [-4.683, -6.287, 10.256], [-4.678, -0.903, 10.263], [-0.011, -3.589, 10.282], [-3.106, -3.586, 10.313], [-1.544, -0.887, 10.337], [-1.535, -6.27, 10.359], [0.217, -6.984, 12.59], [-4.869, -3.539, 12.577], [-3.534, -5.849, 12.573], [0.0, -1.228, 12.59], [-3.763, -0.083, 12.593], [-1.107, -4.671, 12.615], [-2.436, -2.376, 12.618], [-4.064, -7.548, 14.445], [0.807, -5.237, 14.448], [-4.279, -1.798, 14.468], [-0.529, -2.925, 14.476], [-2.955, -4.11, 14.486], [-1.854, -0.624, 14.49], [-1.63, -6.403, 14.491], [0.038, -1.209, 16.419], [-3.735, -0.061, 16.426], [0.26, -6.972, 16.42], [-4.845, -3.519, 16.42], [-2.404, -2.365, 16.425], [-3.514, -5.826, 16.425], [-1.073, -4.669, 16.423], [-4.294, -1.793, 18.384], [-1.853, -0.634, 18.381], [-4.07, -7.555, 18.382], [-2.963, -4.098, 18.381], [-0.521, -2.942, 18.382], [-1.632, -6.404, 18.383], [0.811, -5.245, 18.386], [0.035, -1.214, 20.333], [-3.736, -0.063, 20.354], [0.259, -6.975, 20.345], [-4.844, -3.516, 20.357], [-2.403, -2.364, 20.333], [-3.514, -5.825, 20.337], [-1.074, -4.674, 20.345], [-4.292, -1.787, 22.338], [-1.833, -0.631, 22.288], [-4.083, -7.565, 22.291], [-2.948, -4.092, 22.287], [-0.538, -2.947, 22.281], [-1.601, -6.438, 22.313], [0.78, -5.223, 22.313]]}, "structure_relaxed_in_r2scan": {"lattice_angstrom": [[-6.212, 0.0, 0.0], [1.553, -8.069, 0.0], [1.203, -0.413, 38.301]], "species": ["Pt", "Pt", "Pt", "Pt", "Pt", "Pt", "Pt", "V", "V", "V", "V", "V", "V", "N", "N", "N", "N", "N", "N", "Al", "Al", "Al", "Al", "Al", "Al", "N", "N", "N", "N", "N", "N", "Al", "Al", "Al", "Al", "Al", "Al", "N", "N", "N", "N", "N", "N", "Al", "Al", "Al", "Al", "Al", "Al", "N", "N", "N", "N", "N", "N", "Al", "Al", "Al", "Al", "Al", "Al", "N", "N", "N", "N", "N", "N", "Al", "Al", "Al", "Al", "Al", "Al", "N", "N", "N", "N", "N", "N", "Al", "Al", "Al", "Al", "Al", "Al", "N", "N", "N", "N", "N", "N", "Al", "Al", "Al", "Al", "Al", "Al", "N", "N", "N", "N", "N", "N", "Al", "Al", "Al", "Al", "Al", "Al", "N", "N", "N", "N", "N", "N", "Al", "Al", "Al", "Al", "Al", "Al", "Pt", "Pt", "Pt", "Pt", "Pt", "Pt", "Pt", "V", "V", "V", "V", "V", "V", "V", "Pt", "Pt", "Pt", "Pt", "Pt", "Pt", "Pt", "V", "V", "V", "V", "V", "V", "V", "Pt", "Pt", "Pt", "Pt", "Pt", "Pt", "Pt", "V", "V", "V", "V", "V", "V", "V"], "cartesian_positions_angstrom": [[-4.691, -5.397, -14.252], [-3.588, -1.916, -14.176], [-1.14, -0.801, -14.202], [-2.259, -4.234, -14.067], [-0.922, -6.545, -14.043], [0.161, -3.088, -14.012], [-3.345, -7.7, -13.996], [-2.887, -0.242, -12.18], [-1.799, -2.475, -12.159], [1.098, -7.485, -12.127], [-4.297, -3.341, -12.142], [0.203, -5.301, -12.018], [-3.318, -5.468, -12.023], [1.534, -8.026, -10.274], [-3.134, -0.017, -10.275], [-4.634, -2.736, -10.287], [-1.525, -2.675, -10.249], [-0.033, -5.367, -10.133], [-3.076, -5.4, -10.133], [-4.697, -0.919, -9.74], [-1.552, -0.882, -9.698], [-3.066, -3.586, -9.648], [0.011, -3.56, -9.652], [-4.662, -6.261, -9.621], [-1.552, -6.318, -9.623], [-4.668, -0.903, -7.812], [-1.554, -0.892, -7.785], [-3.095, -3.579, -7.753], [0.003, -3.576, -7.757], [-4.658, -6.275, -7.734], [-1.552, -6.292, -7.739], [0.0, -0.004, -7.177], [-3.114, -0.016, -7.176], [-4.654, -2.683, -7.174], [-1.548, -2.678, -7.166], [-3.102, -5.377, -7.162], [-0.002, -5.377, -7.164], [-3.104, -5.376, -5.267], [-4.657, -2.686, -5.276], [-0.001, -5.376, -5.268], [-1.55, -2.685, -5.272], [-3.109, -0.006, -5.277], [0.001, -0.003, -5.278], [-4.658, -6.276, -4.681], [0.001, -3.584, -4.678], [-1.553, -6.278, -4.68], [-3.104, -3.584, -4.678], [-4.66, -0.897, -4.675], [-1.553, -0.896, -4.677], [-4.659, -6.276, -2.781], [0.0, -3.586, -2.781], [-1.553, -6.276, -2.781], [-3.106, -3.586, -2.781], [-4.659, -0.897, -2.781], [-1.553, -0.897, -2.781], [-3.106, -5.38, -2.193], [-4.659, -2.69, -2.193], [0.0, -5.38, -2.193], [-1.553, -2.69, -2.193], [-3.106, 0.0, -2.193], [0.0, 0.0, -2.193], [-3.106, -5.38, -0.294], [-4.659, -2.69, -0.294], [0.0, -5.38, -0.294], [-1.553, -2.69, -0.294], [-3.106, 0.0, -0.294], [0.0, 0.0, -0.294], [-4.659, -6.276, 0.294], [0.0, -3.586, 0.294], [-1.553, -6.276, 0.294], [-3.106, -3.586, 0.294], [-4.659, -0.897, 0.294], [-1.553, -0.897, 0.294], [-4.659, -6.276, 2.193], [0.0, -3.586, 2.193], [-1.553, -6.276, 2.193], [-3.106, -3.586, 2.193], [-4.659, -0.897, 2.193], [-1.553, -0.897, 2.193], [-3.106, -5.38, 2.781], [-4.659, -2.69, 2.781], [0.0, -5.38, 2.781], [-1.553, -2.69, 2.781], [-3.106, 0.0, 2.781], [0.0, 0.0, 2.781], [-3.108, -5.381, 4.676], [-4.66, -2.692, 4.679], [-0.005, -5.382, 4.68], [-1.559, -2.691, 4.677], [-3.11, -0.001, 4.676], [-0.003, -0.003, 4.681], [-4.66, -6.276, 5.27], [-0.005, -3.586, 5.27], [-1.559, -6.281, 5.275], [-3.109, -3.592, 5.277], [-4.659, -0.9, 5.274], [-1.561, -0.899, 5.272], [-1.567, -0.9, 7.168], [-0.009, -3.585, 7.165], [-1.563, -6.285, 7.174], [-4.66, -6.276, 7.166], [-4.658, -0.904, 7.173], [-3.109, -3.597, 7.178], [-0.009, -0.005, 7.744], [-0.009, -5.38, 7.75], [-4.665, -2.699, 7.764], [-1.561, -2.688, 7.772], [-3.109, -5.387, 7.782], [-1.558, -8.072, 7.786], [-0.005, 0.002, 9.623], [-0.001, -5.374, 9.631], [-4.662, -2.695, 9.664], [-1.552, -2.682, 9.673], [-1.552, -8.068, 9.707], [-3.103, -5.382, 9.704], [-4.695, -6.296, 10.271], [-4.697, -0.906, 10.28], [-0.014, -3.599, 10.303], [-3.107, -3.579, 10.319], [-1.531, -0.887, 10.344], [-1.523, -6.261, 10.352], [0.251, -6.969, 12.583], [-4.83, -3.512, 12.584], [-3.494, -5.82, 12.566], [0.038, -1.209, 12.588], [-3.723, -0.062, 12.581], [-1.071, -4.657, 12.62], [-2.402, -2.36, 12.628], [-4.035, -7.522, 14.408], [0.854, -5.218, 14.416], [-4.26, -1.766, 14.441], [-0.477, -2.91, 14.463], [-2.932, -4.093, 14.472], [-1.802, -0.618, 14.486], [-1.597, -6.396, 14.481], [0.06, -1.19, 16.411], [-3.714, -0.041, 16.403], [0.281, -6.952, 16.403], [-4.826, -3.501, 16.396], [-2.386, -2.346, 16.411], [-3.494, -5.807, 16.404], [-1.053, -4.651, 16.409], [-4.265, -1.774, 18.354], [-1.826, -0.612, 18.359], [-4.044, -7.534, 18.358], [-2.935, -4.078, 18.354], [-0.498, -2.929, 18.359], [-1.607, -6.388, 18.358], [0.838, -5.226, 18.358], [0.06, -1.196, 20.299], [-3.71, -0.043, 20.327], [0.284, -6.953, 20.318], [-4.825, -3.501, 20.328], [-2.384, -2.348, 20.301], [-3.49, -5.806, 20.304], [-1.055, -4.662, 20.315], [-4.262, -1.774, 22.311], [-1.786, -0.595, 22.23], [-4.06, -7.538, 22.248], [-2.927, -4.07, 22.253], [-0.543, -2.948, 22.225], [-1.574, -6.418, 22.293], [0.8, -5.202, 22.29]]}}, {"contact_face": "(100)", "contact_strains_percent": [0.2, -0.1], "area_angstrom2": 41.8, "formula": "Al45N45Pt20V20", "electron_barrier_eV": 3.51, "hole_barrier_eV": 2.1, "interface_energy_J_per_m2": 2.38, "rough_electron_barrier_at_the_opposite_face_eV": 2.35, "k_mesh": [6, 4, 1], "largest_force_eV_per_angstrom": 0.116, "relaxation_settled": true, "thickest_mixed_layer_angstrom": 0.0, "contact_atoms": 40, "contact_atoms_over_3.6_angstrom_from_the_semiconductors": 25, "structure_from_the_learned_potential": {"lattice_angstrom": [[0.0, 5.38, 0.0], [-7.765, -2.69, 0.0], [-0.034, 1.626, 36.63]], "species": ["V", "V", "V", "V", "Pt", "Pt", "Pt", "Pt", "V", "V", "V", "V", "N", "N", "N", "N", "N", "Al", "Al", "Al", "Al", "Al", "N", "N", "N", "N", "N", "Al", "Al", "Al", "Al", "Al", "N", "N", "N", "N", "N", "Al", "Al", "Al", "Al", "Al", "N", "N", "N", "N", "N", "Al", "Al", "Al", "Al", "Al", "N", "N", "N", "N", "N", "Al", "Al", "Al", "Al", "Al", "N", "N", "N", "N", "N", "Al", "Al", "Al", "Al", "Al", "N", "N", "N", "N", "N", "Al", "Al", "Al", "Al", "Al", "N", "N", "N", "N", "N", "Al", "Al", "Al", "Al", "Al", "N", "N", "N", "N", "N", "Al", "Al", "Al", "Al", "Al", "Pt", "Pt", "Pt", "Pt", "V", "V", "V", "V", "Pt", "Pt", "Pt", "Pt", "V", "V", "V", "V", "Pt", "Pt", "Pt", "Pt", "V", "V", "V", "V", "Pt", "Pt", "Pt", "Pt"], "cartesian_positions_angstrom": [[-6.184, 0.221, -14.798], [-2.299, 2.909, -14.767], [-2.305, 0.217, -14.77], [-6.184, 2.901, -14.664], [-0.373, 4.265, -13.295], [-4.206, 1.576, -13.283], [-4.281, -1.106, -13.283], [-0.35, 1.585, -13.28], [-6.19, 0.334, -12.148], [-2.241, 2.996, -12.115], [-2.374, 0.171, -12.107], [-6.193, 2.849, -11.974], [-1.627, 2.694, -10.276], [-6.208, -0.01, -10.268], [-3.028, 0.0, -10.268], [-4.758, 2.68, -10.25], [-7.672, 2.68, -10.248], [-0.034, 1.77, -9.725], [-4.624, -0.92, -9.717], [-3.194, 1.8, -9.666], [-1.463, 4.486, -9.65], [-6.215, 1.769, -9.542], [-0.008, 1.799, -7.809], [-4.652, -0.892, -7.806], [-3.117, 1.795, -7.786], [-1.541, 4.485, -7.778], [-6.212, 1.775, -7.7], [-1.554, 2.688, -7.178], [-3.107, 0.0, -7.178], [-6.213, -0.024, -7.158], [-4.655, 2.699, -7.158], [-0.002, 0.011, -7.157], [-6.212, -0.012, -5.273], [-3.107, 0.001, -5.287], [-4.655, 2.693, -5.274], [-0.004, 0.004, -5.273], [-1.553, 2.689, -5.287], [-0.003, 1.793, -4.668], [-4.656, -0.897, -4.668], [-6.212, 1.79, -4.678], [-1.556, 4.482, -4.675], [-3.104, 1.793, -4.674], [0.0, 1.793, -2.781], [-4.659, -0.897, -2.781], [-6.212, 1.793, -2.781], [-1.553, 4.483, -2.781], [-3.106, 1.793, -2.781], [-6.212, 0.0, -2.193], [-3.106, 0.0, -2.193], [-4.659, 2.69, -2.193], [0.0, 0.0, -2.193], [-1.553, 2.69, -2.193], [-6.212, 0.0, -0.294], [-3.106, 0.0, -0.294], [-4.659, 2.69, -0.294], [0.0, 0.0, -0.294], [-1.553, 2.69, -0.294], [0.0, 1.793, 0.294], [-4.659, -0.897, 0.294], [-6.212, 1.793, 0.294], [-1.553, 4.483, 0.294], [-3.106, 1.793, 0.294], [0.0, 1.793, 2.193], [-4.659, -0.897, 2.193], [-6.212, 1.793, 2.193], [-1.553, 4.483, 2.193], [-3.106, 1.793, 2.193], [-6.212, 0.0, 2.781], [-3.106, 0.0, 2.781], [-4.659, 2.69, 2.781], [0.0, 0.0, 2.781], [-1.553, 2.69, 2.781], [-6.212, -0.003, 4.685], [-3.106, -0.0, 4.685], [-4.658, 2.692, 4.686], [-0.001, 0.002, 4.686], [-1.553, 2.69, 4.685], [-0.001, 1.795, 5.273], [-4.658, -0.894, 5.273], [-6.212, 1.791, 5.261], [-1.553, 4.482, 5.268], [-3.106, 1.793, 5.268], [-6.211, 1.787, 7.161], [-3.11, 1.792, 7.174], [-1.548, 4.482, 7.175], [-4.654, -0.89, 7.186], [-0.005, 1.799, 7.186], [-4.669, 2.689, 7.742], [-7.754, 2.688, 7.743], [-3.09, 0.003, 7.761], [-1.568, 2.692, 7.762], [-6.212, 0.004, 7.761], [-4.698, 2.686, 9.648], [-7.724, 2.684, 9.65], [-3.05, -0.004, 9.685], [-1.611, 2.686, 9.685], [-6.213, -0.008, 9.69], [-0.035, 1.806, 10.266], [-4.627, -0.883, 10.265], [-1.489, 4.48, 10.318], [-3.172, 1.79, 10.32], [-6.209, 1.765, 10.347], [-4.314, 0.58, 12.479], [-0.37, 3.269, 12.48], [-4.238, 3.252, 12.502], [-0.439, 0.563, 12.503], [-6.22, 1.85, 13.796], [-6.218, -0.837, 13.862], [-2.358, -0.837, 13.84], [-2.315, 1.851, 13.839], [-0.392, 3.192, 15.218], [-4.274, 0.502, 15.218], [-4.285, 3.191, 15.219], [-0.382, 0.5, 15.22], [-2.332, 1.845, 16.539], [-6.217, 1.846, 16.553], [-2.336, -0.844, 16.539], [-6.217, -0.844, 16.54], [-0.395, 0.5, 17.902], [-4.274, 0.5, 17.904], [-0.394, 3.19, 17.903], [-4.273, 3.19, 17.903], [-2.34, 1.844, 19.252], [-6.217, 1.844, 19.243], [-2.329, -0.846, 19.25], [-6.217, -0.846, 19.238], [-0.387, 0.505, 20.586], [-4.285, 0.499, 20.592], [-0.387, 3.189, 20.591], [-4.283, 3.194, 20.589]]}, "structure_relaxed_in_r2scan": {"lattice_angstrom": [[0.0, 5.38, 0.0], [-7.765, -2.69, 0.0], [-0.026, 1.619, 36.694]], "species": ["V", "V", "V", "V", "Pt", "Pt", "Pt", "Pt", "V", "V", "V", "V", "N", "N", "N", "N", "N", "Al", "Al", "Al", "Al", "Al", "N", "N", "N", "N", "N", "Al", "Al", "Al", "Al", "Al", "N", "N", "N", "N", "N", "Al", "Al", "Al", "Al", "Al", "N", "N", "N", "N", "N", "Al", "Al", "Al", "Al", "Al", "N", "N", "N", "N", "N", "Al", "Al", "Al", "Al", "Al", "N", "N", "N", "N", "N", "Al", "Al", "Al", "Al", "Al", "N", "N", "N", "N", "N", "Al", "Al", "Al", "Al", "Al", "N", "N", "N", "N", "N", "Al", "Al", "Al", "Al", "Al", "N", "N", "N", "N", "N", "Al", "Al", "Al", "Al", "Al", "Pt", "Pt", "Pt", "Pt", "V", "V", "V", "V", "Pt", "Pt", "Pt", "Pt", "V", "V", "V", "V", "Pt", "Pt", "Pt", "Pt", "V", "V", "V", "V", "Pt", "Pt", "Pt", "Pt"], "cartesian_positions_angstrom": [[-6.194, 0.208, -14.795], [-2.314, 2.921, -14.792], [-2.31, 0.23, -14.786], [-6.194, 2.904, -14.655], [-0.394, 4.266, -13.36], [-4.23, 1.574, -13.358], [-4.268, -1.116, -13.337], [-0.351, 1.575, -13.34], [-6.197, 0.339, -12.161], [-2.196, 2.899, -12.109], [-2.426, 0.22, -12.103], [-6.191, 2.881, -11.967], [-1.636, 2.704, -10.264], [-6.209, -0.002, -10.272], [-3.019, 0.013, -10.262], [-4.76, 2.687, -10.223], [-7.669, 2.686, -10.222], [-0.031, 1.775, -9.732], [-4.623, -0.914, -9.73], [-3.2, 1.806, -9.662], [-1.46, 4.496, -9.656], [-6.214, 1.772, -9.547], [-0.006, 1.803, -7.8], [-4.651, -0.887, -7.799], [-3.114, 1.795, -7.773], [-1.544, 4.484, -7.768], [-6.212, 1.774, -7.692], [-1.552, 2.689, -7.18], [-3.106, 0.001, -7.18], [-6.211, -0.023, -7.16], [-4.655, 2.702, -7.169], [-0.003, 0.013, -7.168], [-6.212, -0.012, -5.268], [-3.106, 0.0, -5.281], [-4.655, 2.695, -5.273], [-0.004, 0.005, -5.273], [-1.553, 2.69, -5.28], [-0.002, 1.793, -4.672], [-4.656, -0.897, -4.672], [-6.212, 1.792, -4.685], [-1.554, 4.483, -4.679], [-3.105, 1.794, -4.679], [0.0, 1.793, -2.781], [-4.659, -0.897, -2.781], [-6.212, 1.793, -2.781], [-1.553, 4.483, -2.781], [-3.106, 1.793, -2.781], [-6.212, 0.0, -2.193], [-3.106, 0.0, -2.193], [-4.659, 2.69, -2.193], [0.0, 0.0, -2.193], [-1.553, 2.69, -2.193], [-6.212, 0.0, -0.294], [-3.106, 0.0, -0.294], [-4.659, 2.69, -0.294], [0.0, 0.0, -0.294], [-1.553, 2.69, -0.294], [0.0, 1.793, 0.294], [-4.659, -0.897, 0.294], [-6.212, 1.793, 0.294], [-1.553, 4.483, 0.294], [-3.106, 1.793, 0.294], [0.0, 1.793, 2.193], [-4.659, -0.897, 2.193], [-6.212, 1.793, 2.193], [-1.553, 4.483, 2.193], [-3.106, 1.793, 2.193], [-6.212, 0.0, 2.781], [-3.106, 0.0, 2.781], [-4.659, 2.69, 2.781], [0.0, 0.0, 2.781], [-1.553, 2.69, 2.781], [-6.212, -0.0, 4.677], [-3.105, 0.002, 4.677], [-4.659, 2.693, 4.677], [0.0, 0.003, 4.677], [-1.554, 2.691, 4.677], [-0.002, 1.797, 5.275], [-4.657, -0.893, 5.276], [-6.211, 1.794, 5.267], [-1.551, 4.484, 5.272], [-3.107, 1.794, 5.273], [-6.211, 1.791, 7.158], [-3.114, 1.794, 7.168], [-1.545, 4.484, 7.168], [-4.653, -0.889, 7.176], [-0.006, 1.8, 7.174], [-4.668, 2.693, 7.756], [-7.754, 2.693, 7.755], [-3.089, 0.003, 7.771], [-1.569, 2.693, 7.771], [-6.212, 0.002, 7.769], [-4.698, 2.692, 9.653], [-7.724, 2.691, 9.649], [-3.048, -0.006, 9.671], [-1.61, 2.683, 9.671], [-6.213, -0.015, 9.67], [-0.034, 1.816, 10.279], [-4.626, -0.869, 10.279], [-1.49, 4.476, 10.316], [-3.167, 1.786, 10.317], [-6.212, 1.757, 10.326], [-4.325, 0.531, 12.523], [-0.353, 3.223, 12.521], [-4.235, 3.201, 12.531], [-0.439, 0.511, 12.533], [-6.218, 1.834, 13.812], [-6.225, -0.852, 13.833], [-2.386, -0.854, 13.787], [-2.292, 1.827, 13.786], [-0.421, 3.167, 15.264], [-4.256, 0.479, 15.267], [-4.284, 3.169, 15.247], [-0.393, 0.478, 15.249], [-2.336, 1.826, 16.562], [-6.222, 1.817, 16.537], [-2.341, -0.862, 16.564], [-6.22, -0.854, 16.542], [-0.397, 0.486, 17.91], [-4.283, 0.488, 17.928], [-0.394, 3.176, 17.926], [-4.281, 3.177, 17.909], [-2.341, 1.832, 19.285], [-6.221, 1.831, 19.282], [-2.334, -0.857, 19.286], [-6.219, -0.851, 19.267], [-0.387, 0.494, 20.595], [-4.284, 0.491, 20.611], [-0.392, 3.18, 20.609], [-4.289, 3.184, 20.594]]}}], "notes_on_the_results": {"notes": ["the search could add or remove atoms at the chemical potentials given, as if from a reservoir, and the interface energy includes what that gained; had the two crystals been their only source, with pure elements left over, the same cells would give 2.22 J/m², or less if those elements reacted in turn"]}, "run_times": ["structure search with the learned potential PET-MAD, 6 runs (78 to 189 atoms): 467 to 1,496 s each on 16 vCPUs (AMD EPYC).", "r²SCAN relaxation in our DFT code, 4 runs (78 to 189 atoms): 122 to 749 s each on 16 vCPUs (AMD EPYC).", "r²SCAN single point in our DFT code (189 atoms): 3,088 s on 16 vCPUs (AMD EPYC).", "r²SCAN single point in our DFT code, 3 runs (78 to 163 atoms): 63 to 156 s each on 16 vCPUs (AMD EPYC, Intel Xeon)."]}